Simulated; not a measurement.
{"formula": "Ba3Ca2Si2N6", "space_group": "C2/c", "property": "band gap", "method": {"name": "HSE06, without phonons or spin–orbit coupling, but for the values that name the coupling", "program": "dft", "known_error": "In our tests on 150 semiconductors to which it gave 1 to 4 eV, HSE06 missed the measured gap by 0.3 eV on average, and was up to about 1 eV too narrow in ionic ones."}, "notes": ["Coordinates of k are in the reciprocal axes of the conventional cell."], "values": {"band_gap_eV": 2.63, "gap_type": "indirect", "valence_top_at": "zone-boundary point k = (1, 0, 0)", "conduction_bottom_at": "Γ", "least_direct_gap_eV": 2.77, "least_direct_gap_at": "Γ", "band_gap_with_spin_orbit_eV": 2.64}, "structure": {"cell": {"a": 10.059, "b": 6.834, "c": 13.287, "beta": 101.49}, "sites": [["Ba", "4e", 0, 0.0964, 0.25], ["Ba", "8f", 0.0599, 0.2373, 0.9923], ["Ca", "8f", 0.152, 0.4405, 0.7173], ["Si", "8f", 0.2209, 0.3511, 0.4205], ["N", "8f", 0.0637, 0.4535, 0.3707], ["N", "8f", 0.1671, 0.1037, 0.6614], ["N", "8f", 0.2125, 0.0908, 0.4462]], "relaxed_in": "r²SCAN", "starting_structure": "a calculated one from the Materials Project"}, "ground_state": {"method": "r²SCAN", "program": "dft", "energy_above_hull_meV_per_atom": 0, "band_gap_eV": 1.98, "magnetic_order": "none"}, "notes_on_the_results": {"notes": ["The gap with spin–orbit coupling is HSE06's, plus the 0.01 eV that the coupling adds to the gap in r²SCAN on this structure."]}, "run_times": {"this_property": ["HSE06 single point with band energies (26 atoms, 30 k-points, bands at 2 k-points): 4.8 min on 16 vCPUs (Intel Xeon).", "r²SCAN+SOC single point with band energies (26 atoms, 24 k-points, with a search for the band edges): 17 min on 16 vCPUs (Intel Xeon).", "Together these used 5.9 vCPU-hours.", "Of these, the runs added for a study of the band edges with spin–orbit coupling used 4.6 vCPU-hours."]}}